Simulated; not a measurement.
{"series": "Capture at the levels of Al_i in wurtzite AlN", "what_changes": "the charge", "about": "These values are gathered from the members' own records, and the series may have further members that aren't given here. A pair of members is compared in the methods that have both. The methods disagree on it if two put it in opposite orders, each by more than any stated margin, and it's otherwise too close to tell if one is within that margin. Signs are counted likewise. A percentage is null where the mean size is within the margin. Agreement between methods doesn't show that they're right.", "quantities": [{"quantity": "the level above the valence band, in eV", "methods_and_checks": ["DFT, in supercells of 120 to 224 sites, with the screened hybrid HSE06, r²SCAN with 1/ε∞ of exact exchange (DD-r²SCAN), the middle-range hybrid HISS and plain r²SCAN. Each has its own band edges and its own curves, along the line between the two charges' minima. A small v is a vacancy. HSE06's levels passed their lab check, missing 55 measured ones, mostly in Si, Ge and GaN, by 0.13 eV on average (10% of the gap), while HISS's and r²SCAN's failed it. HSE06's differences within a host missed by 0.14 eV, nearly their own mean size, its only three in oxides were about 0.4 eV too shallow, and no gate oxide or silicon nitride was checked."], "members": [{"member": "(+3/+2)", "note": "+2 is never the stable charge. Its own record has further notes.", "HSE06": 3.82, "DD-r²SCAN": 4.25, "HISS": 4.33, "r²SCAN": 3.13}, {"member": "(+2/+1)", "note": "+2 is never the stable charge.", "HSE06": 3.48, "DD-r²SCAN": 4.13, "HISS": 4.04, "r²SCAN": 3.04}, {"member": "(+1/0)", "HSE06": 5.03, "DD-r²SCAN": 5.6, "HISS": 5.65, "r²SCAN": 4.46}], "agreement": {"margin": 0.03, "all methods": {"on_each_member's_sign": {"disagree": 0}, "on_each_pair's_order": {"disagree": 0}}, "DD-r²SCAN against HSE06": {"on_each_member's_sign": {"disagree": 0}, "on_each_pair's_order": {"disagree": 0}, "mean_difference": 0.55, "mean_absolute_difference_as_percent_of_the_mean_size": 13.4, "mean_absolute_difference_in_changes_between_members_as_percent_of_their_mean_size": 14.2}, "HISS against HSE06": {"on_each_member's_sign": {"disagree": 0}, "on_each_pair's_order": {"disagree": 0}, "mean_difference": 0.563, "mean_absolute_difference_as_percent_of_the_mean_size": 13.7, "mean_absolute_difference_in_changes_between_members_as_percent_of_their_mean_size": 7.1}, "r²SCAN against HSE06": {"on_each_member's_sign": {"disagree": 0}, "on_each_pair's_order": {"disagree": 0}, "mean_difference": -0.567, "mean_absolute_difference_as_percent_of_the_mean_size": 13.8, "mean_absolute_difference_in_changes_between_members_as_percent_of_their_mean_size": 16.1}}}, {"quantity": "the mean of the two charges' relaxation energies, in eV", "methods_and_checks": ["DFT, in supercells of 120 to 224 sites, with the screened hybrid HSE06, r²SCAN with 1/ε∞ of exact exchange (DD-r²SCAN), the middle-range hybrid HISS and plain r²SCAN. Each has its own band edges and its own curves, along the line between the two charges' minima. A small v is a vacancy. These missed their lab check: 20 in HSE06, mostly in GaN, were too large by 0.17 eV on average (53% of their mean), as an offset and not a factor, though changes within a host were good to 28%."], "members": [{"member": "(+3/+2)", "note": "+2 is never the stable charge. Its own record has further notes. HSE06's, DD-r²SCAN's and r²SCAN's rest on an extended curve.", "HSE06": 1.57, "DD-r²SCAN": 1.73, "HISS": 1.73, "r²SCAN": 1.55}, {"member": "(+2/+1)", "note": "+2 is never the stable charge.", "HSE06": 1.28, "DD-r²SCAN": 1.34, "HISS": 1.39, "r²SCAN": 1.24}, {"member": "(+1/0)", "note": "r²SCAN's rests on an extended curve.", "HSE06": 0.92, "DD-r²SCAN": 1.04, "HISS": 1.05, "r²SCAN": 0.95}], "agreement": {"margin": 0.03, "all methods": {"on_each_member's_sign": {"disagree": 0}, "on_each_pair's_order": {"disagree": 0}}, "DD-r²SCAN against HSE06": {"on_each_member's_sign": {"disagree": 0}, "on_each_pair's_order": {"disagree": 0}, "mean_difference": 0.113, "mean_absolute_difference_as_percent_of_the_mean_size": 9.0, "mean_absolute_difference_in_changes_between_members_as_percent_of_their_mean_size": 15.4}, "HISS against HSE06": {"on_each_member's_sign": {"disagree": 0}, "on_each_pair's_order": {"disagree": 0}, "mean_difference": 0.133, "mean_absolute_difference_as_percent_of_the_mean_size": 10.6, "mean_absolute_difference_in_changes_between_members_as_percent_of_their_mean_size": 7.7}, "r²SCAN against HSE06": {"on_each_member's_sign": {"disagree": 0}, "on_each_pair's_order": {"disagree": 0}, "mean_difference": -0.01, "mean_absolute_difference_as_percent_of_the_mean_size": 2.4, "mean_absolute_difference_in_changes_between_members_as_percent_of_their_mean_size": 10.8}}}, {"quantity": "the classical barrier to capturing an electron, in eV, where the level is in the gap and the curves give one under 2.5", "methods_and_checks": ["DFT, in supercells of 120 to 224 sites, with the screened hybrid HSE06, r²SCAN with 1/ε∞ of exact exchange (DD-r²SCAN), the middle-range hybrid HISS and plain r²SCAN. Each has its own band edges and its own curves, along the line between the two charges' minima. A small v is a vacancy. These missed their lab check: half of 16 in HSE06 were 0.12 to 2.3 eV where the measured activation energy is under 0.09, so a high one doesn't show that the real capture is slow."], "members": [{"member": "(+3/+2)", "note": "+2 is never the stable charge. Its own record has further notes. HSE06's and r²SCAN's rest on an extended curve.", "HSE06": 0.07, "r²SCAN": 0.06}, {"member": "(+2/+1)", "note": "+2 is never the stable charge."}, {"member": "(+1/0)", "HSE06": 0.04, "DD-r²SCAN": 0.0, "HISS": 0.0, "r²SCAN": 0.07}]}, {"quantity": "the classical barrier to capturing a hole, in eV, where the level is in the gap and the curves give one under 2.5", "methods_and_checks": ["DFT, in supercells of 120 to 224 sites, with the screened hybrid HSE06, r²SCAN with 1/ε∞ of exact exchange (DD-r²SCAN), the middle-range hybrid HISS and plain r²SCAN. Each has its own band edges and its own curves, along the line between the two charges' minima. A small v is a vacancy. These missed their lab check: half of 16 in HSE06 were 0.12 to 2.3 eV where the measured activation energy is under 0.09, so a high one doesn't show that the real capture is slow."], "members": [{"member": "(+3/+2)", "note": "+2 is never the stable charge. Its own record has further notes."}, {"member": "(+2/+1)", "note": "+2 is never the stable charge."}, {"member": "(+1/0)", "note": "HSE06's is over 2.5."}]}]}